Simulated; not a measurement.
{"formula": "Mn2RhI6", "space_group": "C2/m", "property": "relaxed structure and formation energy", "method": {"name": "r²SCAN+U+rVV10 (U = 1.7 eV on Mn)", "program": "our DFT code", "known_error": "On oxides and halides with a U in our tests, it missed measured formation enthalpies by 0.03 eV per atom and volumes by 2% on average. Its competing phases and elements may have used any of our builds. Put on one zero, their energies agreed within 0.13 meV per atom in nine of ten, but about one magnetic run in fifty ended in another state."}, "notes": ["A learned potential took the relaxation's first steps, and DFT finished it. No distortion of lower symmetry was looked for, except any that an order of spins or orbitals brings, so the crystal may be unstable against one.", "The values with spin–orbit coupling rest on a further run, with no atom moved and the spins started along c. All the others leave it out. In our tests on six compounds, our DFT code and VASP differed by 0.01 eV per atom on average in the coupling's effect on the formation energy.", "The hull is built from a list of measured and predicted phases of these elements, in the same method. Most of those were relaxed by a learned potential and then loosely by DFT, which in a few left the potential's cell as it was.", "The energies of the metals with a U, and of O₂, F₂ and Cl₂, each have a shift that is fitted to measured formation enthalpies.", "A label such as I1 counts that element's sites, in the structure's order.", "The formation energy is relative to Mn's fitted energy, fcc Rh and solid I₂.", "Our list of phases has no other structure of this formula, so none was compared.", "Its gap is called direct or indirect in the zone of the magnetic cell, which is twice as large as the crystal's primitive cell and folds its bands.", "The magnetic orders were compared without spin–orbit coupling, which is strong on Rh, and can change which is lowest.", "r²SCAN+U+rVV10 can choose the wrong magnetic order, or give one to a crystal that really has none."], "caution": "Some of these results are doubtful; see the notes after them.", "structure": {"cell": {"a": 15.182, "b": 4.141, "c": 9.726, "beta": 106.52}, "sites": [["Mn", "4i", 0.3285, 0, 0.6729], ["Rh", "2a", 0, 0, 0], ["I", "4i", 0.0295, 0, 0.2832], ["I", "4i", 0.3113, 0, 0.3681], ["I", "4i", 0.369, 0, 0.9746]], "relaxed_in": "r²SCAN+U+rVV10 (U = 1.7 eV on Mn)", "before_relaxation": {"source": "a calculated one from the Alexandria database", "space_group": "C2/m", "cell": {"a": 16.484, "b": 4.16, "c": 10.038, "beta": 110.23}, "sites": [["Mn", "4i", 0.3292, 0, 0.6713], ["Rh", "2a", 0, 0, 0], ["I", "4i", 0.0377, 0, 0.2823], ["I", "4i", 0.3008, 0, 0.37], ["I", "4i", 0.3794, 0, 0.9678]]}}, "values": {"formation_energy_eV_per_atom": -0.608, "energy_above_hull_meV_per_atom": 62, "band_gap_eV": 0.29, "gap_is_direct": false, "least_direct_gap_eV": 0.31, "density_g_per_cm3": 5.52, "volume_Å3_per_atom": 32.57, "magnetic_order": "antiferromagnetic", "kind_of_order_is_decided_in_this_method": true, "net_moment_μB_per_formula_unit": 0.0, "formation_energy_with_spin_orbit_eV_per_atom": -0.591, "band_gap_with_spin_orbit_eV": 0.3, "dimensions_of_bonding": 2, "is_polar": false, "nearest_neighbours_Å": {"Rh–I": 2.66, "Mn–I": 2.82}, "neighbours": {"Mn": "6 I at 2.82 to 2.93 Å [MnI₆ octahedron, angles 85 to 94°]", "Rh": "6 I (2 at 2.66 and 4 at 2.83 Å) [RhI₆ octahedron, angles 86 to 94°]", "I1": "1 Rh at 2.66 Å and 2 Mn at 2.93 Å", "I2": "3 Mn (1 at 2.90 and 2 at 2.91 Å)", "I3": "1 Mn at 2.82 Å and 2 Rh at 2.83 Å"}, "lowest_mixture_of_other_formulas": [{"formula": "MnI2", "space_group": "P-3m1", "share_of_atoms": 0.667, "formation_energy_eV_per_atom": -0.848, "structure_is_from": "the Materials Project"}, {"formula": "RhI3", "space_group": "C2/m", "share_of_atoms": 0.296, "formation_energy_eV_per_atom": -0.356, "structure_is_from": "the Materials Project"}, {"formula": "Rh", "share_of_atoms": 0.037}], "energy_above_that_mixture_meV_per_atom": 62}, "notes_on_the_results": {"notes": ["Through its 6 I, Mn shares edges with 4 Mn and 2 Rh. Through its 6 I, Rh shares edges with 4 Mn and 2 Rh.", "The strongest bonds, judged by their lengths, form layers, and the shortest contact between those is I–I at 4.16 Å.", "Occupations of the d shells' natural orbitals, out of 1 for each spin, with U = 1.7 eV on Mn: Mn, majority 1.00 × 5 and minority 0.12, 0.11, 0.03, 0.02 × 2.", "The electrons with a U may settle in several states, and this is the lowest that a search found in this cell.", "Spin–orbit coupling changes the gap by at most a third, and on average narrows the direct gaps by under a third of the least one, so the bands are taken not to be inverted by it. Its band edges weren't searched for again with spin–orbit coupling, so its gap with that may be too wide.", "The crystal has moments on Rh, which has no U, and in our tests on such compounds so narrow a gap in r²SCAN+U+rVV10 was typically a seventh of HSE06's."]}, "run_times": {"relaxation_and_ground_state": ["The learned potential PET-OMat, first guess at the structure, which DFT may not use (9 atoms): 8 s on 4 vCPUs (Intel Xeon).", "Our DFT code, r²SCAN+U+rVV10 single point, 4 runs (spin-polarised): from 12 s (18 atoms, 12 k-points, light settings) to 18 s (9 atoms, 36 k-points) on 4 vCPUs (Intel Xeon), summing to 64 s.", "Our DFT code, r²SCAN+U+rVV10 single point, 22 runs (spin-polarised, light settings): from 9 s (9 atoms, 120 k-points) to 55 s (18 atoms, 48 k-points) on 16 vCPUs, summing to 6.8 min.", "Our DFT code, r²SCAN+U+rVV10 search for the lowest filling of the orbitals, 2 runs (spin-polarised, light settings): 25 s (18 atoms, 5 k-points) and 2.1 min (9 atoms, 10 k-points) on 4 vCPUs (Intel Xeon).", "Our DFT code, r²SCAN+U+rVV10 relaxation, 8 runs (spin-polarised): from 24 s (9 atoms, 60 k-points, 7 steps) to 79 s (18 atoms, 192 k-points, 2 steps) on 16 vCPUs (Intel Xeon), summing to 6.3 min.", "Our DFT code, r²SCAN+U+rVV10 single point with band energies, 3 runs (18 atoms, spin-polarised): from 22 s (24 k-points, bands at 9 k-points) to 3.5 min (192 k-points, bands at 98 k-points) on 16 vCPUs (Intel Xeon), summing to 5.8 min.", "Our DFT code, r²SCAN+U+rVV10+SOC single point with band energies (18 atoms, 24 k-points, bands at 9 k-points): 54 s on 16 vCPUs (Intel Xeon).", "Together these used 5.5 vCPU-hours."]}}